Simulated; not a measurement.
{"formula": "CaRhIn", "space_group": "P-62m", "property": "optical response and colour of a metal", "method": {"name": "r²SCAN", "program": "dft", "known_error": "In our tests on 21 metals, its reflectance near 633 nm missed the measured one by 4 percentage points in the median, but by 19 to 28 in copper, TiN and AuAl₂, and in an earlier test by 38 in VN."}, "notes": ["The spectrum is that of independent particles, without local fields or spin–orbit coupling. The free electrons' damping isn't calculated, but taken as 0.1 eV. The transitions between bands are smeared by 0.1 eV, and their lifetimes, which would smooth peaks and dips, are left out.", "A reflectance is a flat surface's at normal incidence, and the colour is that of its mirror reflection in daylight. They and ε are means over polarisations. The film is free-standing and has that mean ε, and the sunlight is AM1.5G. The sphere is far smaller than the wavelength, and a value for a range is a mean over photon energy.", "The lowest plasmon is taken as the first energy at which ε₁ rises through zero with an ε₂ under 2, or under 5 if that zero is sharp. The strongest peak of energy loss can lie far higher. Over 8 eV ε₁ often grazes zero, so the plasmon can be many eV wide, and another zero could have counted. Its energy hasn't been tested against measurement."], "caution": "The crystal's structure or ground state is in some doubt; see the notes after the results.", "structure": {"cell": {"a": 7.232, "c": 4.287}, "sites": [["Ca", "3f", 0.4127, 0, 0], ["Rh", "1a", 0, 0, 0], ["Rh", "2d", "1/3", "2/3", 0.5], ["In", "3g", 0.7483, 0, 0.5]], "relaxed_in": "r²SCAN", "starting_structure": "a calculated one from the Open Quantum Materials Database"}, "values": {"unscreened_plasma_energy_of_free_electrons_eV": 4.04, "least_unscreened_plasma_energy_over_polarisations_eV": 3.52, "polarisation_of_plasmon_and_onset": "across c", "lowest_plasmon_eV": 9.96, "interband_onset_eV": null, "reflectance_percent": {"450 nm": 60, "550 nm": 59, "633 nm": 63, "650 nm": 63}, "permittivity_at_633_nm": {"ε1": -6.7, "ε2": 20}, "interband_ε2": {"0.5 eV": 83, "0.75 eV": 39, "1 eV": 47, "1.25 eV": 27, "1.5 eV": 19, "2 eV": 19, "3 eV": 8.9, "5 eV": 3.9}, "plasmonic_quality_−ε1/ε2_at_633_nm": 0.34, "colour_CIELAB": {"L*": 82, "a*": 1, "b*": 0, "C*": 1}, "sunlight_absorbed_by_an_opaque_piece_percent": 36, "daylight_through_a_10_nm_film_percent": 25, "width_of_hyperbolic_range_eV": 0.0, "absorption_of_a_small_sphere_in_water_um2_per_um3": {"400 to 700 nm": 20, "700 to 1350 nm": 4.9}, "mean_interband_ε2_from_800_to_2500_nm": 39}, "ground_state": {"method": "r²SCAN", "program": "dft", "energy_above_hull_meV_per_atom": 27, "magnetic_order": "none"}, "notes_on_the_results": {"notes": ["The free electrons' plasma energy is 4.04 eV (4.3 across c and 3.5 along c). The plasmon is given for light polarised across c, where the crystal conducts best. That polarisation's ε₁ first rises through zero at 4.81 eV, but with an ε₂ of 3.5 that is too damped to count as a plasmon. With such a loss a zero counts only if its width is under a fifth of its energy, and this one's width is 3.16 eV. The lowest zero that is sharp, or has little loss, is the plasmon at 9.96 eV.", "Up to 8 eV, the mean ε₂ of the transitions between bands has a local peak of 4.6 at 6.2 eV. For light polarised across c, the ε₂ of the transitions between bands is already over 1 at 0.3 eV, the lowest energy that is looked at, so no onset is given. A clear window, in which it stays under 1 just above the plasmon, is looked for only where the plasmon lies under 5 eV.", "At 633 nm, depending on the polarisation, it reflects 64% across c and 60% along c, a contrast of 5 points by the unrounded values.", "Between 0.5 and 5 eV, a small sphere of it in water absorbs with its most prominent peak at 4.36 eV, where its cross-section for each volume is 130 μm² per μm³ and ε is −2.7 + 3.0i for the polarisation that absorbs most. The sphere's plasmon needs ε₁ near −3.5 and a small ε₂.", "From 5.10 eV to 6.23 eV, ε₁ is negative for one polarisation and positive for another, and that is the widest of several such stretches. But to count as hyperbolic it has to be larger in size than ε₂ in both, and no such range is 0.05 eV wide. Within that stretch it comes nearest at 5.57 eV, where ε is −0.71 + 4.2i across c and 0.91 + 5.1i along c.", "The remaining notes are on the crystal's structure and ground state.", "The crystal lies 27 meV per atom above another structure of this formula, one from the Materials Project in space group Pnma."]}, "run_times": {"this_property": ["r²SCAN single point with independent-particle optics (9 atoms, 360 k-points, 148 bands, k·p interpolation between the k-points): 83 s on 4 vCPUs (Intel Xeon)."]}}